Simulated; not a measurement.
{"material": "amorphous Zr₀.₉Al₀.₁O₁.₉₅ on 3C-SiC", "family": "amorphous insulators on silicon, germanium and other cubic channels", "design": {"channel": "3C-SiC", "host": "Zr", "guest": "Al", "share": 0.1, "nitrogen": 0}, "what": "one periodic stack of amorphous Zr₀.₉Al₀.₁O₁.₉₅ and 3C-SiC(001), with two interfaces", "formula": "Al2Zr22C60O67Si70", "method": "A stack is periodic, with two abrupt interfaces on 3C-SiC(001), and has no native oxide, interlayer, hydrogen or fixed charge. Both of the channel's faces end in Si. The insulator has just enough extra anions to take the electrons of the faces' cut bonds. The insulator was melted and quenched between the faces by the learned potential PET-MAD, with every mass set to 25 u, under restraints that keep the channel whole, its back bonds free of anions, the anions apart and the film unpolarised. Then r²SCAN relaxed it for up to about eight steps at one k-point, with the channel's inner planes held, and lined up the two sides by the potentials at their atoms. The insulator's edges are medians over 6 cells of the glass alone, which PET-MAD quenched and r²SCAN relaxed. They are from PBE0 with 1/ε∞ of exact exchange, in one snapshot of PET-MAD's zero-point and 300 K vibrations. The channel's edges are HSE06's at r²SCAN's lattice, with the valence edge raised as spin–orbit coupling raises r²SCAN's. The code is our DFT code, but for the channel's lattice and spin–orbit shift and the glass's ε∞, which are VASP's.", "check_against_measurements": {"summary": "This method failed its check, against internal photoemission from one group on 12 channels and photoemission from seven groups on silicon. Between channels, a change in the insulator's conduction edge over the channel's valence edge was 0.68 eV off (root mean square), where 0.5 was allowed and predicting no change gives 0.70. A change of insulator was 0.69 eV off for electrons, against 0.64, and 0.87 for holes, against 0.92. Without silica, both were about twice as far off as predicting no change. Against internal photoemission, the conduction edges of insulators other than silica lay 0.5 eV too low on silicon, on average, and 0.5 eV too high on germanium. Barriers for holes were 0.7 eV too high on average, and Al₂O₃'s and HfO₂'s on silicon 0.9 to 2.3 eV too high. Nine of the alloy channels weren't compared, SiGe among them. The channel's gap, which the barrier for electrons subtracts, is unchecked, as are the density, the permittivity and the bonds.", "properties": {}}, "caveats": ["The potential feels no long-range field, and it sets where the ions near the interface end up, and so the interface's dipole. Melting eight pairs again in r²SCAN moved their mean barriers by up to 0.7 eV, and the standard errors leave that out.", "A stack has a gap if r²SCAN gives it over 0.3 eV at its one k-point. The others are averaged in, and the mean is unsound if they are the majority.", "By our own rule, a cell is partly crystallised if its cations' strongest Bragg peak is over half a perfect crystal's. Glassy ones have 0.15 to 0.4 of it, and some lie between.", "The hybrid's gaps of these glasses can miss those of real films by about 2 eV either way. Silica's is 9.9 eV against a measured 8.9 (Afanas'ev and Stesmans, 2000)."], "this_stack": {"electron_barrier_ev": 2.189, "hole_barrier_ev": 1.235, "r2scan_gap_at_one_k_point_ev": 2.675}, "mean_of_all_stacks": {"electron_barrier_ev": 2.302, "hole_barrier_ev": 1.122, "percent_with_a_gap": 100.0}, "partly_crystallised": false, "strongest_bragg_peak_of_the_cations": 0.282, "mean_atom_of_the_channel_faces": {"bonds_to_insulator_anions": 2.0, "bonds_to_insulator_cations": 0.0, "bonds_along_the_face": 0.0, "share_with_under_four_bonds": 0.0}, "largest_force_left_ev_angstrom": 0.095, "quench_ps": 14.1, "structure_from_learned_potential": {"lattice_angstrom": [[8.708, 4.354, 0.0], [-4.354, 8.708, 0.0], [0.0, 0.0, 27.637]], "sites_fractional": [["Si", 0.0234, 0.0186, 0.48], ["Si", 0.3149, 0.1025, 0.4701], ["Si", 0.1718, 0.3836, 0.4791], ["Si", 0.5205, 0.5142, 0.4728], ["Si", 0.3859, 0.7939, 0.4687], ["Si", 0.6673, 0.8946, 0.4758], ["Si", 0.5967, 0.2, 0.469], ["Si", 0.8786, 0.2964, 0.4665], ["Si", 0.8076, 0.6049, 0.4697], ["Si", 0.0972, 0.7005, 0.4731], ["C", 0.2481, 0.2528, 0.4352], ["C", 0.3498, 0.9503, 0.4313], ["C", 0.4496, 0.6487, 0.4313], ["C", 0.5493, 0.3544, 0.4338], ["C", 0.6446, 0.0471, 0.433], ["C", 0.7475, 0.7569, 0.4347], ["C", 0.8455, 0.4514, 0.4304], ["C", 0.9491, 0.1468, 0.4341], ["C", 0.0471, 0.857, 0.4376], ["C", 0.1483, 0.5436, 0.437], ["Si", 0.0995, 0.1996, 0.3938], ["Si", 0.1969, 0.9015, 0.3942], ["Si", 0.2985, 0.5953, 0.3948], ["Si", 0.3978, 0.304, 0.3946], ["Si", 0.4985, 0.9988, 0.3924], ["Si", 0.6, 0.7014, 0.3933], ["Si", 0.6971, 0.4009, 0.3923], ["Si", 0.7985, 0.0951, 0.3942], ["Si", 0.8986, 0.8056, 0.3958], ["Si", 0.0004, 0.4988, 0.3937], ["C", 0.15, 0.05, 0.3545], ["C", 0.45, 0.15, 0.3545], ["C", 0.35, 0.45, 0.3545], ["C", 0.65, 0.55, 0.3545], ["C", 0.55, 0.85, 0.3545], ["C", 0.85, 0.95, 0.3545], ["C", 0.75, 0.25, 0.3545], ["C", 0.05, 0.35, 0.3545], ["C", 0.95, 0.65, 0.3545], ["C", 0.25, 0.75, 0.3545], ["Si", 0.0, 0.0, 0.3151], ["Si", 0.3, 0.1, 0.3151], ["Si", 0.2, 0.4, 0.3151], ["Si", 0.5, 0.5, 0.3151], ["Si", 0.4, 0.8, 0.3151], ["Si", 0.7, 0.9, 0.3151], ["Si", 0.6, 0.2, 0.3151], ["Si", 0.9, 0.3, 0.3151], ["Si", 0.8, 0.6, 0.3151], ["Si", 0.1, 0.7, 0.3151], ["C", 0.25, 0.25, 0.2757], ["C", 0.35, 0.95, 0.2757], ["C", 0.45, 0.65, 0.2757], ["C", 0.55, 0.35, 0.2757], ["C", 0.65, 0.05, 0.2757], ["C", 0.75, 0.75, 0.2757], ["C", 0.85, 0.45, 0.2757], ["C", 0.95, 0.15, 0.2757], ["C", 0.05, 0.85, 0.2757], ["C", 0.15, 0.55, 0.2757], ["Si", 0.1, 0.2, 0.2363], ["Si", 0.2, 0.9, 0.2363], ["Si", 0.3, 0.6, 0.2363], ["Si", 0.4, 0.3, 0.2363], ["Si", 0.5, 1.0, 0.2363], ["Si", 0.6, 0.7, 0.2363], ["Si", 0.7, 0.4, 0.2363], ["Si", 0.8, 0.1, 0.2363], ["Si", 0.9, 0.8, 0.2363], ["Si", 1.0, 0.5, 0.2363], ["C", 0.15, 0.05, 0.1969], ["C", 0.45, 0.15, 0.1969], ["C", 0.35, 0.45, 0.1969], ["C", 0.65, 0.55, 0.1969], ["C", 0.55, 0.85, 0.1969], ["C", 0.85, 0.95, 0.1969], ["C", 0.75, 0.25, 0.1969], ["C", 0.05, 0.35, 0.1969], ["C", 0.95, 0.65, 0.1969], ["C", 0.25, 0.75, 0.1969], ["Si", 0.0, 0.0, 0.1575], ["Si", 0.3, 0.1, 0.1575], ["Si", 0.2, 0.4, 0.1575], ["Si", 0.5, 0.5, 0.1575], ["Si", 0.4, 0.8, 0.1575], ["Si", 0.7, 0.9, 0.1575], ["Si", 0.6, 0.2, 0.1575], ["Si", 0.9, 0.3, 0.1575], ["Si", 0.8, 0.6, 0.1575], ["Si", 0.1, 0.7, 0.1575], ["C", 0.25, 0.25, 0.1182], ["C", 0.35, 0.95, 0.1182], ["C", 0.45, 0.65, 0.1182], ["C", 0.55, 0.35, 0.1182], ["C", 0.65, 0.05, 0.1182], ["C", 0.75, 0.75, 0.1182], ["C", 0.85, 0.45, 0.1182], ["C", 0.95, 0.15, 0.1182], ["C", 0.05, 0.85, 0.1182], ["C", 0.15, 0.55, 0.1182], ["Si", 0.097, 0.2001, 0.0799], ["Si", 0.1981, 0.8987, 0.0774], ["Si", 0.3049, 0.5987, 0.078], ["Si", 0.4015, 0.2988, 0.0805], ["Si", 0.5001, 0.9985, 0.0799], ["Si", 0.5967, 0.6985, 0.0771], ["Si", 0.6974, 0.4015, 0.0784], ["Si", 0.8002, 0.1005, 0.0794], ["Si", 0.9034, 0.803, 0.0768], ["Si", 0.0009, 0.5035, 0.0788], ["C", 0.1411, 0.0512, 0.0382], ["C", 0.4498, 0.1485, 0.0417], ["C", 0.3528, 0.4434, 0.0401], ["C", 0.6438, 0.5483, 0.0356], ["C", 0.5489, 0.8523, 0.0386], ["C", 0.8495, 0.955, 0.038], ["C", 0.7493, 0.25, 0.0406], ["C", 0.048, 0.3512, 0.0414], ["C", 0.9578, 0.654, 0.0352], ["C", 0.2594, 0.7485, 0.0363], ["Si", 0.984, 0.0264, 0.9955], ["Si", 0.2935, 0.1134, 0.0056], ["Si", 0.2016, 0.3879, 0.0044], ["Si", 0.4975, 0.4688, 0.9948], ["Si", 0.4018, 0.8271, 0.9958], ["Si", 0.7007, 0.8971, 0.0004], ["Si", 0.6035, 0.1869, 0.003], ["Si", 0.8947, 0.314, 0.0027], ["Si", 0.7989, 0.6038, 0.9998], ["Si", 0.1235, 0.6761, 0.9957], ["O", 0.4403, 0.5779, 0.84], ["O", 0.0749, 0.6391, 0.8705], ["O", 0.4259, 0.5366, 0.9486], ["O", 0.0732, 0.8223, 0.5767], ["Zr", 0.179, 0.5637, 0.7195], ["Zr", 0.3303, 0.4895, 0.5834], ["O", 0.3245, 0.2212, 0.777], ["O", 0.1854, 0.1186, 0.6805], ["O", 0.5203, 0.8394, 0.4991], ["O", 0.312, 0.0395, 0.5845], ["O", 0.8905, 0.0447, 0.637], ["O", 0.0742, 0.9587, 0.7594], ["Zr", 0.4253, 0.7627, 0.798], ["O", 0.6156, 0.2893, 0.795], ["O", 0.2509, 0.3913, 0.8763], ["O", 0.2663, 0.7351, 0.7507], ["O", 0.1655, 0.869, 0.6573], ["Zr", 0.5535, 0.0825, 0.8031], ["O", 0.4195, 0.5004, 0.5168], ["Zr", 0.463, 0.1453, 0.6094], ["O", 0.4467, 0.8274, 0.6829], ["Zr", 0.24, 0.937, 0.7196], ["O", 0.4391, 0.1332, 0.8631], ["O", 0.7428, 0.2418, 0.4988], ["Zr", 0.9913, 0.4151, 0.58], ["Zr", 0.8305, 0.5812, 0.6995], ["O", 0.3618, 0.3248, 0.6269], ["Al", 0.1273, 0.7137, 0.6252], ["O", 0.0268, 0.2508, 0.8272], ["O", 0.9423, 0.1784, 0.9721], ["O", 0.5649, 0.6503, 0.7577], ["O", 0.8482, 0.4562, 0.9731], ["O", 0.6471, 0.2566, 0.5921], ["Zr", 0.8753, 0.9417, 0.7759], ["O", 0.197, 0.0298, 0.8798], ["O", 0.4573, 0.1529, 0.5007], ["O", 0.2899, 0.7915, 0.8599], ["O", 0.9217, 0.8402, 0.8399], ["Zr", 0.6056, 0.4928, 0.8045], ["Zr", 0.4967, 0.6193, 0.6771], ["O", 0.1416, 0.3605, 0.7037], ["O", 0.249, 0.2495, 0.9739], ["O", 0.5435, 0.8927, 0.8434], ["O", 0.0047, 0.3491, 0.5004], ["Zr", 0.6197, 0.9233, 0.6788], ["Zr", 0.0777, 0.8536, 0.8881], ["Zr", 0.1154, 0.0054, 0.5987], ["O", 0.1269, 0.5637, 0.5857], ["O", 0.0673, 0.5348, 0.7768], ["O", 0.8616, 0.7365, 0.7565], ["O", 0.8066, 0.4808, 0.5728], ["O", 0.4717, 0.1181, 0.6819], ["Zr", 0.7844, 0.0843, 0.5764], ["O", 0.9884, 0.9316, 0.9482], ["O", 0.2918, 0.6214, 0.6471], ["O", 0.6469, 0.0431, 0.9723], ["O", 0.3848, 0.4734, 0.7192], ["Zr", 0.9939, 0.2228, 0.6762], ["O", 0.6781, 0.9726, 0.7455], ["Al", 0.6672, 0.436, 0.6089], ["O", 0.6675, 0.5591, 0.4971], ["O", 0.5233, 0.5522, 0.6047], ["O", 0.3407, 0.9828, 0.9723], ["O", 0.5579, 0.3219, 0.9721], ["Zr", 0.8478, 0.2694, 0.7954], ["O", 0.0247, 0.6419, 0.6753], ["Zr", 0.9279, 0.625, 0.8177], ["O", 0.618, 0.9949, 0.609], ["O", 0.7508, 0.7513, 0.9728], ["O", 0.7707, 0.087, 0.8209], ["O", 0.7622, 0.526, 0.8475], ["Zr", 0.3309, 0.2723, 0.7063], ["Zr", 0.3989, 0.946, 0.8942], ["O", 0.8895, 0.1626, 0.7371], ["Zr", 0.2846, 0.5818, 0.8958], ["O", 0.951, 0.6471, 0.4992], ["O", 0.6624, 0.472, 0.6731], ["O", 0.9625, 0.0472, 0.5342], ["O", 0.4018, 0.9616, 0.7698], ["O", 0.1544, 0.5189, 0.9712], ["O", 0.1811, 0.0534, 0.4999], ["O", 0.4602, 0.7913, 0.9426], ["O", 0.2193, 0.3655, 0.5347], ["O", 0.7401, 0.9454, 0.5236], ["O", 0.6992, 0.7329, 0.6718], ["O", 0.1728, 0.7494, 0.9454], ["O", 0.2462, 0.7456, 0.4988], ["O", 0.8062, 0.4632, 0.7607], ["O", 0.0387, 0.2241, 0.6007], ["Zr", 0.2262, 0.2187, 0.8425], ["O", 0.9134, 0.4019, 0.6552]]}, "structure_after_r2scan": {"lattice_angstrom": [[8.708, 4.354, 0.0], [-4.354, 8.708, 0.0], [0.0, 0.0, 27.637]], "sites_fractional": [["Si", 0.0245, 0.0139, 0.4793], ["Si", 0.3159, 0.1021, 0.4698], ["Si", 0.1758, 0.3819, 0.4797], ["Si", 0.521, 0.5128, 0.4724], ["Si", 0.3876, 0.7938, 0.4688], ["Si", 0.6682, 0.8961, 0.4758], ["Si", 0.5982, 0.1995, 0.469], ["Si", 0.88, 0.2961, 0.4666], ["Si", 0.8075, 0.6046, 0.4703], ["Si", 0.0984, 0.6995, 0.4727], ["C", 0.2499, 0.2527, 0.4351], ["C", 0.3508, 0.9498, 0.4314], ["C", 0.4501, 0.6483, 0.4314], ["C", 0.5507, 0.3539, 0.4337], ["C", 0.6451, 0.0471, 0.4327], ["C", 0.7483, 0.7569, 0.435], ["C", 0.8463, 0.4514, 0.4308], ["C", 0.9494, 0.1457, 0.4343], ["C", 0.0487, 0.8555, 0.437], ["C", 0.1497, 0.5422, 0.4374], ["Si", 0.0999, 0.1995, 0.3942], ["Si", 0.198, 0.9013, 0.3943], ["Si", 0.2991, 0.5952, 0.395], ["Si", 0.3989, 0.3039, 0.3946], ["Si", 0.4992, 0.9987, 0.3925], ["Si", 0.6004, 0.7016, 0.3937], ["Si", 0.6979, 0.4012, 0.3925], ["Si", 0.7989, 0.0951, 0.3943], ["Si", 0.899, 0.8049, 0.3959], ["Si", 0.0009, 0.4985, 0.3942], ["C", 0.15, 0.05, 0.3545], ["C", 0.45, 0.15, 0.3545], ["C", 0.35, 0.45, 0.3545], ["C", 0.65, 0.55, 0.3545], ["C", 0.55, 0.85, 0.3545], ["C", 0.85, 0.95, 0.3545], ["C", 0.75, 0.25, 0.3545], ["C", 0.05, 0.35, 0.3545], ["C", 0.95, 0.65, 0.3545], ["C", 0.25, 0.75, 0.3545], ["Si", 0.0, 0.0, 0.3151], ["Si", 0.3, 0.1, 0.3151], ["Si", 0.2, 0.4, 0.3151], ["Si", 0.5, 0.5, 0.3151], ["Si", 0.4, 0.8, 0.3151], ["Si", 0.7, 0.9, 0.3151], ["Si", 0.6, 0.2, 0.3151], ["Si", 0.9, 0.3, 0.3151], ["Si", 0.8, 0.6, 0.3151], ["Si", 0.1, 0.7, 0.3151], ["C", 0.25, 0.25, 0.2757], ["C", 0.35, 0.95, 0.2757], ["C", 0.45, 0.65, 0.2757], ["C", 0.55, 0.35, 0.2757], ["C", 0.65, 0.05, 0.2757], ["C", 0.75, 0.75, 0.2757], ["C", 0.85, 0.45, 0.2757], ["C", 0.95, 0.15, 0.2757], ["C", 0.05, 0.85, 0.2757], ["C", 0.15, 0.55, 0.2757], ["Si", 0.1, 0.2, 0.2363], ["Si", 0.2, 0.9, 0.2363], ["Si", 0.3, 0.6, 0.2363], ["Si", 0.4, 0.3, 0.2363], ["Si", 0.5, 1.0, 0.2363], ["Si", 0.6, 0.7, 0.2363], ["Si", 0.7, 0.4, 0.2363], ["Si", 0.8, 0.1, 0.2363], ["Si", 0.9, 0.8, 0.2363], ["Si", 1.0, 0.5, 0.2363], ["C", 0.15, 0.05, 0.1969], ["C", 0.45, 0.15, 0.1969], ["C", 0.35, 0.45, 0.1969], ["C", 0.65, 0.55, 0.1969], ["C", 0.55, 0.85, 0.1969], ["C", 0.85, 0.95, 0.1969], ["C", 0.75, 0.25, 0.1969], ["C", 0.05, 0.35, 0.1969], ["C", 0.95, 0.65, 0.1969], ["C", 0.25, 0.75, 0.1969], ["Si", 0.0, 0.0, 0.1575], ["Si", 0.3, 0.1, 0.1575], ["Si", 0.2, 0.4, 0.1575], ["Si", 0.5, 0.5, 0.1575], ["Si", 0.4, 0.8, 0.1575], ["Si", 0.7, 0.9, 0.1575], ["Si", 0.6, 0.2, 0.1575], ["Si", 0.9, 0.3, 0.1575], ["Si", 0.8, 0.6, 0.1575], ["Si", 0.1, 0.7, 0.1575], ["C", 0.25, 0.25, 0.1182], ["C", 0.35, 0.95, 0.1182], ["C", 0.45, 0.65, 0.1182], ["C", 0.55, 0.35, 0.1182], ["C", 0.65, 0.05, 0.1182], ["C", 0.75, 0.75, 0.1182], ["C", 0.85, 0.45, 0.1182], ["C", 0.95, 0.15, 0.1182], ["C", 0.05, 0.85, 0.1182], ["C", 0.15, 0.55, 0.1182], ["Si", 0.0973, 0.1992, 0.0797], ["Si", 0.1989, 0.8982, 0.0773], ["Si", 0.3051, 0.5982, 0.0782], ["Si", 0.4018, 0.2982, 0.0804], ["Si", 0.5003, 0.9983, 0.0799], ["Si", 0.5973, 0.6985, 0.0773], ["Si", 0.6977, 0.4008, 0.0784], ["Si", 0.8008, 0.0999, 0.0791], ["Si", 0.904, 0.8023, 0.0765], ["Si", 0.0017, 0.5028, 0.0786], ["C", 0.1427, 0.0505, 0.0383], ["C", 0.4503, 0.1479, 0.0418], ["C", 0.3533, 0.443, 0.0404], ["C", 0.6451, 0.548, 0.0361], ["C", 0.55, 0.8521, 0.0393], ["C", 0.8508, 0.9542, 0.0377], ["C", 0.7497, 0.2495, 0.0408], ["C", 0.0484, 0.3502, 0.0415], ["C", 0.9598, 0.6534, 0.035], ["C", 0.261, 0.748, 0.0367], ["Si", 0.9868, 0.0248, 0.9954], ["Si", 0.295, 0.1115, 0.0053], ["Si", 0.2023, 0.3869, 0.0047], ["Si", 0.4994, 0.469, 0.9959], ["Si", 0.4044, 0.8261, 0.9961], ["Si", 0.701, 0.8965, 0.0008], ["Si", 0.6038, 0.187, 0.0033], ["Si", 0.8955, 0.3122, 0.0029], ["Si", 0.8003, 0.6025, 0.0002], ["Si", 0.1276, 0.675, 0.9955], ["O", 0.4614, 0.5706, 0.8398], ["O", 0.0915, 0.6355, 0.8721], ["O", 0.4312, 0.5404, 0.9498], ["O", 0.0747, 0.8131, 0.5817], ["Zr", 0.2005, 0.5596, 0.7209], ["Zr", 0.3411, 0.4814, 0.584], ["O", 0.323, 0.2078, 0.7727], ["O", 0.1835, 0.1129, 0.6722], ["O", 0.5221, 0.838, 0.4991], ["O", 0.3222, 0.0271, 0.5796], ["O", 0.8664, 0.026, 0.6462], ["O", 0.1087, 0.9503, 0.754], ["Zr", 0.4485, 0.7553, 0.7977], ["O", 0.6413, 0.2774, 0.7978], ["O", 0.2741, 0.3854, 0.8745], ["O", 0.3, 0.732, 0.7466], ["O", 0.2026, 0.8611, 0.655], ["Zr", 0.5901, 0.0654, 0.8038], ["O", 0.418, 0.4947, 0.516], ["Zr", 0.4706, 0.1277, 0.6091], ["O", 0.4866, 0.8201, 0.6816], ["Zr", 0.2834, 0.9384, 0.7147], ["O", 0.4602, 0.1243, 0.8603], ["O", 0.744, 0.2423, 0.4987], ["Zr", 0.0003, 0.4043, 0.5794], ["Zr", 0.8526, 0.5671, 0.6999], ["O", 0.37, 0.3121, 0.6249], ["Al", 0.1449, 0.7046, 0.6271], ["O", 0.0475, 0.2425, 0.831], ["O", 0.9421, 0.1766, 0.9724], ["O", 0.5869, 0.6373, 0.7574], ["O", 0.8487, 0.4548, 0.9737], ["O", 0.6569, 0.2459, 0.5951], ["Zr", 0.9114, 0.9348, 0.7725], ["O", 0.2184, 0.0238, 0.8794], ["O", 0.4582, 0.1531, 0.5003], ["O", 0.31, 0.7854, 0.8593], ["O", 0.9511, 0.8366, 0.8373], ["Zr", 0.6268, 0.483, 0.8056], ["Zr", 0.516, 0.6133, 0.6774], ["O", 0.1474, 0.3558, 0.7039], ["O", 0.2497, 0.2486, 0.9745], ["O", 0.5676, 0.8815, 0.8449], ["O", 0.0079, 0.3459, 0.5002], ["Zr", 0.6716, 0.9089, 0.6749], ["Zr", 0.0961, 0.8523, 0.889], ["Zr", 0.1309, 0.996, 0.5977], ["O", 0.1365, 0.5534, 0.5885], ["O", 0.0976, 0.5349, 0.78], ["O", 0.885, 0.7288, 0.7558], ["O", 0.8175, 0.4701, 0.572], ["O", 0.4535, 0.098, 0.6813], ["Zr", 0.7965, 0.0791, 0.5781], ["O", 0.9991, 0.9308, 0.948], ["O", 0.3111, 0.6136, 0.647], ["O", 0.6472, 0.0431, 0.9727], ["O", 0.4001, 0.4627, 0.7183], ["Zr", 0.9995, 0.2128, 0.6764], ["O", 0.7081, 0.9666, 0.7433], ["Al", 0.6812, 0.4248, 0.6099], ["O", 0.6673, 0.5581, 0.4975], ["O", 0.5369, 0.5378, 0.6054], ["O", 0.3434, 0.9809, 0.9722], ["O", 0.5582, 0.3221, 0.9727], ["Zr", 0.8714, 0.2605, 0.7987], ["O", 0.0465, 0.6374, 0.6782], ["Zr", 0.9484, 0.6213, 0.818], ["O", 0.6239, 0.9853, 0.6078], ["O", 0.7528, 0.7503, 0.9738], ["O", 0.8004, 0.072, 0.8212], ["O", 0.7811, 0.5251, 0.8482], ["Zr", 0.3339, 0.2682, 0.7036], ["Zr", 0.419, 0.9409, 0.8939], ["O", 0.9169, 0.156, 0.74], ["Zr", 0.2998, 0.5759, 0.8941], ["O", 0.952, 0.6478, 0.499], ["O", 0.6802, 0.4614, 0.6742], ["O", 0.9669, 0.0248, 0.5344], ["O", 0.4354, 0.9525, 0.7698], ["O", 0.156, 0.5174, 0.9714], ["O", 0.1806, 0.0556, 0.4992], ["O", 0.4729, 0.7926, 0.944], ["O", 0.2181, 0.3593, 0.5363], ["O", 0.7367, 0.954, 0.5234], ["O", 0.7328, 0.717, 0.6685], ["O", 0.1845, 0.7485, 0.9461], ["O", 0.2468, 0.7464, 0.4985], ["O", 0.8338, 0.4529, 0.7626], ["O", 0.0072, 0.1983, 0.5987], ["Zr", 0.2495, 0.2102, 0.8412], ["O", 0.9306, 0.3974, 0.6541]]}, "definitions": "The barrier for holes is the channel's valence edge less the insulator's, and that for electrons is the insulator's conduction edge less the channel's. By our own rule, the glass's valence edge passes over one filled level for every 20 anions, which in oxides usually puts it 0.2 to 0.7 eV under the highest, and with nitrogen can put it further. Its conduction edge passes over up to as many empty levels that are spread over fewer than ten atoms.", "run_times": ["r²SCAN and HSE06 on the channel's crystal in our DFT code (8 atoms): 9 s on 16 vCPUs (AMD EPYC).", "melt, quench and vibrations of the glass with PET-MAD, 6 runs (103 atoms): 2,084 to 2,220 s each on 4 vCPUs (AMD EPYC).", "r²SCAN relaxation of the glass in our DFT code, 6 runs (103 atoms): 127 to 911 s each on 16 vCPUs (AMD EPYC, Intel Xeon).", "levels of the glass in our DFT code, once with HSE06 and twice with dielectric-dependent PBE0, 6 runs (103 atoms): 203 to 425 s each on 16 vCPUs (AMD EPYC, Intel Xeon).", "melt and quench of the insulator on the channel with PET-MAD, 10 runs (221 atoms): 503 to 1,249 s each on 16 vCPUs (AMD EPYC, Intel Xeon).", "r²SCAN relaxation of the stack in our DFT code, 10 runs (221 atoms): 75 to 328 s each on 16 vCPUs (AMD EPYC, Intel Xeon)."]}